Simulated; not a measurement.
{"formula": "Ba3GaN3", "space_group": "P6_3/m", "property": "relaxed structure and formation energy", "method": {"name": "r²SCAN", "program": "dft", "known_error": "On compounds other than oxides and halides in our tests, it missed measured formation enthalpies by 0.06 eV per atom and volumes by 1.6% on average. Its competing phases and elements may have used any of our builds. Put on one zero, their energies agreed within 0.13 meV per atom in nine of ten, but about one magnetic run in fifty ended in another state."}, "notes": ["A learned potential took the relaxation's first steps, and DFT finished it. No distortion of lower symmetry was looked for, except any that an order of spins or orbitals brings, so the crystal may be unstable against one.", "The hull is built from a list of measured and predicted phases of these elements, in the same method. Most of those were relaxed by a learned potential and then loosely by DFT, which in a few left the potential's cell as it was.", "The formation energy is relative to bcc Ba, α-Ga and N₂ molecules.", "Our list of phases has no other structure of this formula, so none was compared.", "The relaxed crystal is itself among the listed phases, one from the Materials Project."], "caution": "Some of these results are doubtful; see the notes after them.", "values": {"formation_energy_eV_per_atom": -0.697, "energy_above_hull_meV_per_atom": 0, "cohesive_energy_eV_per_atom": 4.03, "band_gap_eV": 0.63, "gap_is_direct": false, "least_direct_gap_eV": 0.74, "density_g_per_cm3": 5.43, "volume_Å3_per_atom": 22.89, "magnetic_order": "none", "dimensions_of_bonding": 3, "is_polar": false, "nearest_neighbours_Å": {"Ga–N": 1.91, "Ba–N": 2.67}, "neighbours": {"Ba": "5 N at 2.67 to 3.02 Å [distorted BaN₅ square pyramid]", "Ga": "3 N at 1.91 Å [GaN₃ trigonal plane]", "N": "1 Ga at 1.91 Å and 5 Ba at 2.67 to 3.02 Å"}, "shortest_distances_of_other_pairs_Å": {"Ba–Ga": 3.12, "Ba–Ba": 3.92}, "lowest_mixture_of_other_formulas": [{"formula": "Ba3Ga2N4", "space_group": "Pnna", "share_of_atoms": 0.643, "formation_energy_eV_per_atom": -0.719, "structure_is_from": "the Materials Project"}, {"formula": "Ba12N7", "space_group": "P2/m", "share_of_atoms": 0.319, "formation_energy_eV_per_atom": -0.624, "structure_is_from": "our own calculations"}, {"formula": "BaN2", "space_group": "C2/c", "share_of_atoms": 0.038, "formation_energy_eV_per_atom": -0.68, "structure_is_from": "the Materials Project"}], "energy_above_that_mixture_meV_per_atom": -10}, "structure": {"cell": {"a": 8.013, "c": 5.764}, "sites": [["Ba", "6h", 0.3615, 0.0691, 0.25], ["Ga", "2c", "1/3", "2/3", 0.25], ["N", "6h", 0.1085, 0.6914, 0.25]], "relaxed_in": "r²SCAN", "before_relaxation": {"source": "a calculated one from the Materials Project", "space_group": "P6_3/m", "cell": {"a": 8.08, "c": 5.791}, "sites": [["Ba", "6h", 0.3619, 0.0692, 0.25], ["Ga", "2c", "1/3", "2/3", 0.25], ["N", "6h", 0.1092, 0.6908, 0.25]]}}, "notes_on_the_results": {"notes": ["With a gap as narrow as this crystal's, r²SCAN can put the wrong valley lowest, as it does in Ge.", "Through its 5 N, Ba shares edges with 6 Ba and 1 Ga, and corners with 8 Ba (Ba–N–Ba 87 to 165°) and 3 Ga. Through its 3 N, Ga shares edges with 3 Ba, and corners with 9 Ba.", "No moments survive from a start with parallel spins.", "The band gap is indirect, from K to Γ. The least direct gap lies at Γ.", "At its size, the gap in r²SCAN is typically 20 to 40% too narrow, by our tests, and can be under half the real one."]}, "run_times": {"relaxation_and_ground_state": ["The learned potential PET-MAD, first guess at the structure, which DFT may not use (14 atoms): 14 s on 4 vCPUs (AMD EPYC).", "r²SCAN single point, 2 runs (14 atoms): 11 s (175 k-points) and 16 s (36 k-points, spin-polarised) on 4 vCPUs (AMD EPYC).", "r²SCAN relaxation (14 atoms, 80 k-points, 5 steps): 9 s on 16 vCPUs (AMD EPYC).", "r²SCAN single point with band energies (14 atoms, 96 k-points, bands at 83 k-points): 10 s on 16 vCPUs (AMD EPYC).", "r²SCAN single point with band energies (14 atoms, 96 k-points, bands at 29 k-points): 16 s on 4 vCPUs (AMD EPYC).", "Together these used 8.9 vCPU-minutes."]}}